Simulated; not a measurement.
{"formula": "Rb2CeScS4", "space_group": "P2/m", "property": "relaxed structure and formation energy", "method": {"name": "r²SCAN+rVV10", "program": "dft"}, "notes": ["A learned potential took the relaxation's first steps, and DFT finished it. No distortion of lower symmetry was looked for, except any that an order of spins or orbitals brings, so the crystal may be unstable against one.", "The hull is built from a list of measured and predicted phases of these elements, in the same method. Most of those were relaxed by a learned potential and then loosely by DFT, which in a few left the potential's cell as it was.", "In our tests the cohesive energies of 22 transition metals missed by 0.4 eV per atom on average, and a compound carries its elements' errors in proportion.", "A label such as Rb1 counts that element's sites, in the structure's order.", "The formation energy is relative to bcc Rb, fcc Ce, hcp Sc (ferromagnetic in r²SCAN+rVV10, unlike the real metal; the moments lower that metal by about 40 meV per Sc atom) and orthorhombic S₈.", "Our list of phases has no other structure of this formula, so none was compared.", "r²SCAN leaves the 4f electron of trivalent Ce at the Fermi level, which can make an insulator a metal. A partly filled 4f shell has several states in r²SCAN, and a calculation can end in one that is up to 0.1 eV per atom above the lowest.", "Beside the open 4f shell of trivalent Ce, Eu or Yb, the gap in r²SCAN+rVV10 usually opens at the 4f levels, and was 4 to 8 times too narrow in our tests on five oxides.", "r²SCAN+rVV10 can choose the wrong magnetic order, or give one to a crystal that really has none.", "The moment on Ce is the spin alone, without the orbital moment, which opposes the spin and is usually larger."], "caution": "Some of these results are doubtful; see the notes after them.", "values": {"formation_energy_eV_per_atom": -2.042, "energy_above_hull_meV_per_atom": 34, "cohesive_energy_eV_per_atom": 4.86, "band_gap_eV": 0.35, "gap_is_direct": true, "least_direct_gap_eV": 0.35, "density_g_per_cm3": 3.75, "volume_Å3_per_atom": 26.83, "magnetic_order": "ferromagnetic", "kind_of_order_is_decided_in_this_method": false, "net_moment_μB_per_formula_unit": 1.0, "dimensions_of_bonding": 3, "is_polar": false, "nearest_neighbours_Å": {"Sc–S": 2.63, "Ce–S": 2.83, "Rb–S": 3.24}, "neighbours": {"Rb1": "6 S (4 at 3.38 and 2 at 3.39 Å) [RbS₆ octahedron, angles 73 to 107°]", "Rb2": "6 S at 3.24 Å", "Ce": "6 S (4 at 2.83 and 2 at 2.84 Å) [CeS₆ octahedron, angles 82 to 98°]", "Sc": "6 S (2 at 2.63 and 4 at 2.68 Å) [ScS₆ octahedron, angles 82 to 98°]", "S1": "1 Sc at 2.63 Å, 2 Ce at 2.83 Å and 3 Rb (2 at 3.24 and 1 at 3.39 Å)", "S2": "2 Sc at 2.68 Å, 1 Ce at 2.84 Å and 3 Rb (1 at 3.24 and 2 at 3.38 Å)"}, "lowest_mixture_of_other_formulas": [{"formula": "RbCeS2", "space_group": "R-3m", "share_of_atoms": 0.5, "formation_energy_eV_per_atom": -2.128, "structure_is_from": "the Materials Project"}, {"formula": "RbScS2", "space_group": "R-3m", "share_of_atoms": 0.5, "formation_energy_eV_per_atom": -2.024}], "energy_above_that_mixture_meV_per_atom": 34}, "structure": {"cell": {"a": 7.006, "b": 4.039, "c": 7.931, "beta": 106.95}, "sites": [["Rb", "1a", 0, 0, 0], ["Rb", "1e", 0.5, 0.5, 0], ["Ce", "1f", 0, 0.5, 0.5], ["Sc", "1g", 0.5, 0, 0.5], ["S", "2m", 0.2533, 0, 0.6949], ["S", "2n", 0.289, 0.5, 0.3126]], "relaxed_in": "r²SCAN+rVV10", "before_relaxation": {"source": "a calculated one from the Alexandria database", "space_group": "P2/m", "cell": {"a": 7.02, "b": 4.065, "c": 7.999, "beta": 106.91}, "sites": [["Rb", "1a", 0, 0, 0], ["Rb", "1e", 0.5, 0.5, 0], ["Ce", "1f", 0, 0.5, 0.5], ["Sc", "1g", 0.5, 0, 0.5], ["S", "2m", 0.2492, 0, 0.6923], ["S", "2n", 0.2874, 0.5, 0.3146]]}}, "notes_on_the_results": {"notes": ["Through its 6 S, Ce shares edges with 2 Ce and 4 Sc. Through its 6 S, Sc shares edges with 4 Ce and 2 Sc. That count leaves out Rb.", "The magnetic order is undecided, since the lowest states are too close to rank with confidence.", "The gap depends on the order: in r²SCAN+rVV10 and on the same k-points, another state, with opposed spins and no net moment, has a gap that is 0.07 eV wider.", "The band gap is direct, at the zone-boundary point k = (0.5, 0.5, −0.5). Both edges of the gap belong to the majority spin. Here k is in the reciprocal axes of the conventional cell."], "on_the_method": {"known_error": "On compounds with a large volume per atom in our tests, it missed measured formation enthalpies by 0.06 eV per atom and volumes by 1.7% on average. Its competing phases and elements may have used any of our builds. Put on one zero, their energies agreed within 0.13 meV per atom in nine of ten, but about one magnetic run in fifty ended in another state."}}, "run_times": {"relaxation_and_ground_state": ["The learned potential PET-MAD, first guess at the structure, which DFT may not use (8 atoms): 12 s on 4 vCPUs (AMD EPYC).", "r²SCAN+rVV10 single point, 5 runs (8 atoms, spin-polarised): from 82 s (96 k-points, light settings) to 3.7 min (48 k-points) on 4 vCPUs, summing to 11 min.", "r²SCAN+rVV10 single point, 16 runs (spin-polarised): from 10 s (16 atoms, 48 k-points, light settings) to 85 s (16 atoms, 105 k-points) on 16 vCPUs, summing to 11 min.", "r²SCAN+rVV10 relaxation, with its SCF unconverged (8 atoms, 168 k-points, spin-polarised): 47 s on 16 vCPUs (AMD EPYC).", "r²SCAN+rVV10 relaxation, 4 runs (spin-polarised): from 61 s (8 atoms, 210 k-points, 4 steps) to 3.3 min (8 atoms, 168 k-points, 6 steps) on 16 vCPUs, summing to 6.5 min.", "r²SCAN+rVV10 single point (8 atoms, 96 k-points, light settings): 14 s on 4 vCPUs (Intel Xeon).", "r²SCAN+rVV10 single point with band energies, 3 runs (8 atoms, 210 k-points, spin-polarised): from 48 s (bands at 45 k-points) to 1.7 min (bands at 192 k-points) on 16 vCPUs, summing to 3.8 min.", "Together these used 6.6 vCPU-hours."]}}